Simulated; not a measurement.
{"formula": "Ru3S8", "space_group": "R-3", "property": "orbital make-up of the electronic states", "method": {"name": "r²SCAN, with Löwdin's projections of the states", "program": "our DFT code", "known_error": "In our tests on 61 crystals, our DFT code and VASP agreed within 0.05 eV on a centre and 1 point on a share nine times in ten, but another choice of orbitals often changes a share by 10 to 60% of itself, and typically moves a centre by 0.1 eV, or by 0.3 for an early metal's d and 0.7 for a metal's p."}, "notes": ["Our DFT code projects the states on free atoms' orbitals, made orthogonal by Löwdin's method, and our own script averages over energy, so counts and shares are approximate.", "A shell's centre is the mean energy of the middle 80% of its filled states, over all its element's atoms, and its marks are the means around their 10% and 90% points. Its count includes its share of the bonds, so a formally empty shell has one too.", "Energies are from the Fermi level, and states are counted down to −12 eV, or −17 for S 3p. A shell may have gaps between its marks, so its centre is a mean and needn't be a level. Weight in a distant band can pull a mark far out, and the centre too.", "Densities of states are of both spins, and are converged to about 5%, except beside narrow peaks and in dips. Those at the Fermi level are averaged over about 0.1 eV, so beside a steep edge they take in its tail.", "The rest of the states lies in shells that aren't named, such as most elements' outer s, or in no orbital, as between the atoms. Most metals' empty p shells aren't projected on, so their neighbours' counts and shares take in part of that weight."], "structure": {"cell": {"a": 8.078, "c": 9.709}, "sites": [["Ru", "9d", 0.5, 0, 0.5], ["S", "6c", 0, 0, 0.1127], ["S", "18f", 0.0253, 0.2742, 0.3652]], "relaxed_in": "r²SCAN", "starting_structure": "a calculated one from the Alexandria database"}, "values": {"filled_shells": {"Ru 4d": {"electrons_per_atom": 7.0, "centre_eV": -2.55, "lower_mark_eV": -6.0, "upper_mark_eV": -0.9}, "S 3p": {"electrons_per_atom": 4.2, "centre_eV": -4.52, "lower_mark_eV": -7.9, "upper_mark_eV": -1.3}}, "states_at_the_fermi_level_per_eV_per_atom": 0.5, "mean_states_per_eV_per_atom_in_ranges_from_the_fermi_level": {"−1.5 to 0 eV": 0.68, "−0.3 to 0 eV": 0.46, "0 to 0.3 eV": 0.45, "0 to 1.5 eV": 0.13}, "shares_at_the_fermi_level_percent": {"S 3p": 50, "Ru 4d": 44, "the rest": 6}, "states_at_the_fermi_level_per_eV_per_atom_of_its_element": {"Ru 4d": 0.8, "S 3p": 0.34}}, "ground_state": {"method": "r²SCAN", "program": "our DFT code", "energy_above_hull_meV_per_atom": 84, "magnetic_order": "none"}, "notes_on_the_results": {"notes": ["Within 1.5 eV of the Fermi level the density of states, per eV and atom and averaged over about 0.1 eV, is highest (1.29) at −1.10 eV. It stays above half of that from −2.18 to −0.88 eV, which reaches beyond those 1.5 eV. Unaveraged, it is under 0.002, as in a gap or a very light band, from about +0.52 to +1.17 eV."]}, "run_times": {"this_property": ["Our DFT code, r²SCAN single point with density of states (11 atoms, 6×6×6 k-mesh, 12×12×12 k-mesh for the density of states): 24 s on 16 vCPUs (Intel Xeon)."]}}